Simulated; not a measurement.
{"material": "amorphous Al₂O₃ on GaN", "family": "amorphous insulators on GaN and silicon carbide", "design": {"channel": "GaN", "host": "Al", "guest": "Al", "share": 0.1, "nitrogen": 0}, "what": "one periodic stack of amorphous Al₂O₃ and GaN(0001), with two interfaces", "formula": "Al52Ga120H18N120O87", "method": "Quenched from the melt with the learned potential PET-MAD, and partly relaxed in r²SCAN with the channel's inner planes held. The barriers use this stack's line-up, HSE06 edges for the channel, and dielectric-dependent PBE0 edges for the vibrating glass. The channel is two mirrored halves, whose backs are capped with hydrogen and face each other across a gap.", "check_against_measurements": {"summary": "Barriers for holes were compared with 18 photoemission values from three groups, mostly of simple oxides on GaN. A change of insulator within one group's values was 0.63 eV off, against 1.03 eV for predicting no change, but among the metal oxides alone it was hardly better than predicting no change. Barriers for electrons failed the same check (1.6 eV off, no better than no change), and oxynitrides, the interface's own dipole and the other properties are unchecked.", "properties": {"barrier for holes": {"bar": "missed, with an error in a change of 0.63 eV, where 0.5 was allowed and predicting no change gives 1.03", "least_change_taken_as_resolved": "0.65 eV"}}, "failed": {"barrier for electrons": "an error in a change of 1.63 eV, against a bar of 0.50 and 1.60 for predicting no change"}}, "caveats": ["The hybrid's gaps of these glasses can miss those of real films by about 2 eV either way. Silica's is 9.9 eV against a measured 8.9 (Afanas'ev and Stesmans, 2000), and MgO's barriers on GaN are 2.3 eV for holes and 0.1 for electrons, against a measured 1.2 and 2.8 (Supardan and colleagues, 2019)."], "caution": "Some of these results are doubtful; see the notes after them.", "against_photoemission": "In this design's mean, the insulator's conduction edge over the channel's valence edge is 0.30 eV above the median of 3 series of measurements (whose values span 0.8 eV), and the barrier for holes is within 0.1 eV of the median of 2 series of measurements (whose values span 0.8 eV).", "quench_ps": 13.8, "barriers_ev": {"electrons": 2.708, "holes": 1.388}, "r2scan_gap_at_one_k_point_ev": 1.912, "largest_force_left_ev_angstrom": 0.159, "structure_from_learned_potential": {"lattice_angstrom": [[9.567, 5.524, 0.0], [-9.567, 5.524, 0.0], [0.0, 0.0, 45.474]], "sites_fractional": [["Ga", 0.011, 0.4975, 0.6207], ["Ga", 0.1688, 0.8336, 0.6147], ["Ga", 0.0104, 0.002, 0.6181], ["Ga", 0.1682, 0.3304, 0.6138], ["Ga", 0.3359, 0.6649, 0.6166], ["Ga", 0.3388, 0.1693, 0.6164], ["Ga", 0.5023, 0.5001, 0.6159], ["Ga", 0.6638, 0.8308, 0.6169], ["Ga", 0.4948, 0.9962, 0.62], ["Ga", 0.6651, 0.3269, 0.6186], ["Ga", 0.8359, 0.6684, 0.6148], ["Ga", 0.8304, 0.1572, 0.6149], ["N", 0.1681, 0.6639, 0.6034], ["N", 0.3358, 0.0012, 0.6026], ["N", 0.1705, 0.1642, 0.6014], ["N", 0.3357, 0.4986, 0.6021], ["N", 0.4995, 0.8345, 0.603], ["N", 0.5064, 0.3362, 0.6026], ["N", 0.668, 0.6674, 0.602], ["N", 0.8375, 0.9935, 0.6036], ["N", 0.6638, 0.1603, 0.6037], ["N", 0.8383, 0.4965, 0.6062], ["N", 0.0023, 0.8336, 0.6019], ["N", 0.9965, 0.3286, 0.6027], ["Ga", 0.1663, 0.6653, 0.5602], ["Ga", 0.3344, 0.0006, 0.5599], ["Ga", 0.1669, 0.1655, 0.5593], ["Ga", 0.334, 0.5002, 0.5594], ["Ga", 0.4999, 0.8343, 0.5602], ["Ga", 0.5008, 0.3337, 0.5599], ["Ga", 0.6667, 0.6671, 0.5594], ["Ga", 0.8343, 0.9985, 0.5601], ["Ga", 0.6652, 0.1652, 0.5604], ["Ga", 0.8342, 0.4984, 0.5611], ["Ga", 0.0004, 0.8341, 0.5594], ["Ga", 0.9993, 0.3333, 0.5598], ["N", 0.0, 0.5, 0.5458], ["N", 0.1667, 0.8333, 0.5458], ["N", 0.0, 0.0, 0.5458], ["N", 0.1667, 0.3333, 0.5458], ["N", 0.3333, 0.6667, 0.5458], ["N", 0.3333, 0.1667, 0.5458], ["N", 0.5, 0.5, 0.5458], ["N", 0.6667, 0.8333, 0.5458], ["N", 0.5, 0.0, 0.5458], ["N", 0.6667, 0.3333, 0.5458], ["N", 0.8333, 0.6667, 0.5458], ["N", 0.8333, 0.1667, 0.5458], ["Ga", 0.0, 0.5, 0.5028], ["Ga", 0.1667, 0.8333, 0.5028], ["Ga", 0.0, 0.0, 0.5028], ["Ga", 0.1667, 0.3333, 0.5028], ["Ga", 0.3333, 0.6667, 0.5028], ["Ga", 0.3333, 0.1667, 0.5028], ["Ga", 0.5, 0.5, 0.5028], ["Ga", 0.6667, 0.8333, 0.5028], ["Ga", 0.5, 0.0, 0.5028], ["Ga", 0.6667, 0.3333, 0.5028], ["Ga", 0.8333, 0.6667, 0.5028], ["Ga", 0.8333, 0.1667, 0.5028], ["N", 0.1667, 0.6667, 0.4887], ["N", 0.3333, 1.0, 0.4887], ["N", 0.1667, 0.1667, 0.4887], ["N", 0.3333, 0.5, 0.4887], ["N", 0.5, 0.8333, 0.4887], ["N", 0.5, 0.3333, 0.4887], ["N", 0.6667, 0.6667, 0.4887], ["N", 0.8333, 1.0, 0.4887], ["N", 0.6667, 0.1667, 0.4887], ["N", 0.8333, 0.5, 0.4887], ["N", 0.0, 0.8333, 0.4887], ["N", 1.0, 0.3333, 0.4887], ["Ga", 0.1667, 0.6667, 0.4457], ["Ga", 0.3333, 1.0, 0.4457], ["Ga", 0.1667, 0.1667, 0.4457], ["Ga", 0.3333, 0.5, 0.4457], ["Ga", 0.5, 0.8333, 0.4457], ["Ga", 0.5, 0.3333, 0.4457], ["Ga", 0.6667, 0.6667, 0.4457], ["Ga", 0.8333, 1.0, 0.4457], ["Ga", 0.6667, 0.1667, 0.4457], ["Ga", 0.8333, 0.5, 0.4457], ["Ga", 0.0, 0.8333, 0.4457], ["Ga", 1.0, 0.3333, 0.4457], ["N", 0.0, 0.5, 0.4316], ["N", 0.1667, 0.8333, 0.4316], ["N", 0.0, 0.0, 0.4316], ["N", 0.1667, 0.3333, 0.4316], ["N", 0.3333, 0.6667, 0.4316], ["N", 0.3333, 0.1667, 0.4316], ["N", 0.5, 0.5, 0.4316], ["N", 0.6667, 0.8333, 0.4316], ["N", 0.5, 0.0, 0.4316], ["N", 0.6667, 0.3333, 0.4316], ["N", 0.8333, 0.6667, 0.4316], ["N", 0.8333, 0.1667, 0.4316], ["Ga", 0.0, 0.5, 0.3885], ["Ga", 0.1667, 0.8333, 0.3885], ["Ga", 0.0, 0.0, 0.3885], ["Ga", 0.1667, 0.3333, 0.3885], ["Ga", 0.3333, 0.6667, 0.3885], ["Ga", 0.3333, 0.1667, 0.3885], ["Ga", 0.5, 0.5, 0.3885], ["Ga", 0.6667, 0.8333, 0.3885], ["Ga", 0.5, 0.0, 0.3885], ["Ga", 0.6667, 0.3333, 0.3885], ["Ga", 0.8333, 0.6667, 0.3885], ["Ga", 0.8333, 0.1667, 0.3885], ["N", 0.1667, 0.6667, 0.3745], ["N", 0.3333, 1.0, 0.3745], ["N", 0.1667, 0.1667, 0.3745], ["N", 0.3333, 0.5, 0.3745], ["N", 0.5, 0.8333, 0.3745], ["N", 0.5, 0.3333, 0.3745], ["N", 0.6667, 0.6667, 0.3745], ["N", 0.8333, 1.0, 0.3745], ["N", 0.6667, 0.1667, 0.3745], ["N", 0.8333, 0.5, 0.3745], ["N", 0.0, 0.8333, 0.3745], ["N", 1.0, 0.3333, 0.3745], ["H", 0.3333, 1.0, 0.352], ["H", 0.1667, 0.1667, 0.352], ["H", 0.3333, 0.5, 0.352], ["H", 0.5, 0.8333, 0.352], ["H", 0.6667, 0.6667, 0.352], ["H", 0.6667, 0.1667, 0.352], ["H", 0.8333, 0.5, 0.352], ["H", 0.0, 0.8333, 0.352], ["H", 1.0, 0.3333, 0.352], ["Ga", 0.9961, 0.5023, 0.0014], ["Ga", 0.17, 0.8387, 0.002], ["Ga", 0.003, 0.0077, 0.001], ["Ga", 0.1716, 0.3338, 0.9999], ["Ga", 0.3313, 0.6673, 0.0035], ["Ga", 0.3338, 0.1692, 0.0002], ["Ga", 0.5049, 0.5076, 0.0007], ["Ga", 0.6717, 0.8335, 0.0003], ["Ga", 0.4966, 0.0038, 0.9989], ["Ga", 0.6704, 0.3371, 0.0006], ["Ga", 0.8344, 0.6675, 0.0007], ["Ga", 0.8284, 0.1659, 0.0015], ["N", 0.1644, 0.6688, 0.0156], ["N", 0.3347, 0.0043, 0.0151], ["N", 0.1693, 0.1694, 0.0153], ["N", 0.3354, 0.5016, 0.0152], ["N", 0.5026, 0.8374, 0.0123], ["N", 0.502, 0.3373, 0.0125], ["N", 0.6697, 0.6692, 0.0155], ["N", 0.8343, 0.0028, 0.015], ["N", 0.6634, 0.1675, 0.0147], ["N", 0.8321, 0.5011, 0.0158], ["N", 0.0011, 0.8377, 0.013], ["N", 0.001, 0.3344, 0.0122], ["Ga", 0.166, 0.6669, 0.058], ["Ga", 0.334, 0.0008, 0.0576], ["Ga", 0.1672, 0.1671, 0.0576], ["Ga", 0.3337, 0.4995, 0.0577], ["Ga", 0.5013, 0.835, 0.0567], ["Ga", 0.5004, 0.3339, 0.0566], ["Ga", 0.6671, 0.6669, 0.0577], ["Ga", 0.8336, 0.0002, 0.0576], ["Ga", 0.666, 0.1667, 0.0574], ["Ga", 0.833, 0.5001, 0.0579], ["Ga", 0.9999, 0.8339, 0.057], ["Ga", 0.0006, 0.3334, 0.0567], ["N", 0.0, 0.5, 0.0712], ["N", 0.1667, 0.8333, 0.0712], ["N", 0.0, 0.0, 0.0712], ["N", 0.1667, 0.3333, 0.0712], ["N", 0.3333, 0.6667, 0.0712], ["N", 0.3333, 0.1667, 0.0712], ["N", 0.5, 0.5, 0.0712], ["N", 0.6667, 0.8333, 0.0712], ["N", 0.5, 0.0, 0.0712], ["N", 0.6667, 0.3333, 0.0712], ["N", 0.8333, 0.6667, 0.0712], ["N", 0.8333, 0.1667, 0.0712], ["Ga", 0.0, 0.5, 0.1142], ["Ga", 0.1667, 0.8333, 0.1142], ["Ga", 0.0, 0.0, 0.1142], ["Ga", 0.1667, 0.3333, 0.1142], ["Ga", 0.3333, 0.6667, 0.1142], ["Ga", 0.3333, 0.1667, 0.1142], ["Ga", 0.5, 0.5, 0.1142], ["Ga", 0.6667, 0.8333, 0.1142], ["Ga", 0.5, 0.0, 0.1142], ["Ga", 0.6667, 0.3333, 0.1142], ["Ga", 0.8333, 0.6667, 0.1142], ["Ga", 0.8333, 0.1667, 0.1142], ["N", 0.1667, 0.6667, 0.1283], ["N", 0.3333, 1.0, 0.1283], ["N", 0.1667, 0.1667, 0.1283], ["N", 0.3333, 0.5, 0.1283], ["N", 0.5, 0.8333, 0.1283], ["N", 0.5, 0.3333, 0.1283], ["N", 0.6667, 0.6667, 0.1283], ["N", 0.8333, 1.0, 0.1283], ["N", 0.6667, 0.1667, 0.1283], ["N", 0.8333, 0.5, 0.1283], ["N", 0.0, 0.8333, 0.1283], ["N", 1.0, 0.3333, 0.1283], ["Ga", 0.1667, 0.6667, 0.1713], ["Ga", 0.3333, 1.0, 0.1713], ["Ga", 0.1667, 0.1667, 0.1713], ["Ga", 0.3333, 0.5, 0.1713], ["Ga", 0.5, 0.8333, 0.1713], ["Ga", 0.5, 0.3333, 0.1713], ["Ga", 0.6667, 0.6667, 0.1713], ["Ga", 0.8333, 1.0, 0.1713], ["Ga", 0.6667, 0.1667, 0.1713], ["Ga", 0.8333, 0.5, 0.1713], ["Ga", 0.0, 0.8333, 0.1713], ["Ga", 1.0, 0.3333, 0.1713], ["N", 0.0, 0.5, 0.1854], ["N", 0.1667, 0.8333, 0.1854], ["N", 0.0, 0.0, 0.1854], ["N", 0.1667, 0.3333, 0.1854], ["N", 0.3333, 0.6667, 0.1854], ["N", 0.3333, 0.1667, 0.1854], ["N", 0.5, 0.5, 0.1854], ["N", 0.6667, 0.8333, 0.1854], ["N", 0.5, 0.0, 0.1854], ["N", 0.6667, 0.3333, 0.1854], ["N", 0.8333, 0.6667, 0.1854], ["N", 0.8333, 0.1667, 0.1854], ["Ga", 0.0, 0.5, 0.2285], ["Ga", 0.1667, 0.8333, 0.2285], ["Ga", 0.0, 0.0, 0.2285], ["Ga", 0.1667, 0.3333, 0.2285], ["Ga", 0.3333, 0.6667, 0.2285], ["Ga", 0.3333, 0.1667, 0.2285], ["Ga", 0.5, 0.5, 0.2285], ["Ga", 0.6667, 0.8333, 0.2285], ["Ga", 0.5, 0.0, 0.2285], ["Ga", 0.6667, 0.3333, 0.2285], ["Ga", 0.8333, 0.6667, 0.2285], ["Ga", 0.8333, 0.1667, 0.2285], ["N", 0.1667, 0.6667, 0.2425], ["N", 0.3333, 1.0, 0.2425], ["N", 0.1667, 0.1667, 0.2425], ["N", 0.3333, 0.5, 0.2425], ["N", 0.5, 0.8333, 0.2425], ["N", 0.5, 0.3333, 0.2425], ["N", 0.6667, 0.6667, 0.2425], ["N", 0.8333, 1.0, 0.2425], ["N", 0.6667, 0.1667, 0.2425], ["N", 0.8333, 0.5, 0.2425], ["N", 0.0, 0.8333, 0.2425], ["N", 1.0, 0.3333, 0.2425], ["H", 0.3333, 1.0, 0.265], ["H", 0.1667, 0.1667, 0.265], ["H", 0.3333, 0.5, 0.265], ["H", 0.5, 0.8333, 0.265], ["H", 0.6667, 0.6667, 0.265], ["H", 0.6667, 0.1667, 0.265], ["H", 0.8333, 0.5, 0.265], ["H", 0.0, 0.8333, 0.265], ["H", 1.0, 0.3333, 0.265], ["Al", 0.6685, 0.176, 0.6819], ["O", 0.1432, 0.2986, 0.6529], ["O", 0.6755, 0.7361, 0.9074], ["O", 0.0917, 0.5139, 0.7176], ["O", 0.4488, 0.6272, 0.8316], ["O", 0.3428, 0.558, 0.9118], ["O", 0.1552, 0.2319, 0.9066], ["O", 0.7247, 0.8365, 0.9613], ["Al", 0.493, 0.2991, 0.7859], ["O", 0.7094, 0.0907, 0.8128], ["Al", 0.6364, 0.742, 0.8345], ["Al", 0.9357, 0.7115, 0.7728], ["O", 0.5343, 0.9731, 0.7661], ["Al", 0.6259, 0.4989, 0.8818], ["O", 0.0477, 0.2042, 0.6984], ["Al", 0.3444, 0.7093, 0.8974], ["Al", 0.4908, 0.2258, 0.8434], ["O", 0.6842, 0.8156, 0.7998], ["O", 0.331, 0.2617, 0.7041], ["O", 0.6481, 0.6031, 0.85], ["O", 0.6339, 0.8315, 0.6575], ["O", 0.3516, 0.9756, 0.9026], ["Al", 0.2707, 0.1205, 0.7289], ["Al", 0.3214, 0.6791, 0.8295], ["O", 0.9748, 0.8615, 0.7945], ["Al", 0.145, 0.9545, 0.8133], ["O", 0.4996, 0.0629, 0.851], ["Al", 0.7471, 0.9731, 0.6802], ["O", 0.6405, 0.3507, 0.866], ["O", 0.005, 0.1195, 0.8571], ["Al", 0.2606, 0.3995, 0.8882], ["O", 0.4642, 0.3572, 0.82], ["Al", 0.0104, 0.8335, 0.6731], ["O", 0.5113, 0.5565, 0.9605], ["O", 0.5355, 0.1921, 0.8061], ["O", 0.3455, 0.2016, 0.6559], ["Al", 0.6566, 0.1666, 0.9447], ["O", 0.2485, 0.7516, 0.6994], ["O", 0.2988, 0.4147, 0.7656], ["O", 0.1604, 0.8395, 0.655], ["Al", 0.2359, 0.7635, 0.781], ["O", 0.7222, 0.9038, 0.8547], ["O", 0.9904, 0.5423, 0.9617], ["O", 0.3574, 0.5724, 0.7058], ["O", 0.4721, 0.9996, 0.6608], ["O", 0.1844, 0.1367, 0.8072], ["O", 0.5166, 0.8651, 0.896], ["O", 0.1745, 0.6716, 0.9124], ["O", 0.9531, 0.2349, 0.7498], ["O", 0.8491, 0.2951, 0.6955], ["Al", 0.3715, 0.573, 0.7452], ["Al", 0.8603, 0.9303, 0.7894], ["O", 0.8514, 0.9381, 0.7036], ["O", 0.6605, 0.0309, 0.7052], ["O", 0.087, 0.3898, 0.8904], ["Al", 0.6797, 0.6559, 0.9397], ["O", 0.8426, 0.7032, 0.6552], ["O", 0.0069, 0.061, 0.9612], ["Al", 0.9841, 0.5182, 0.8185], ["O", 0.7994, 0.6864, 0.7478], ["Al", 0.2191, 0.2355, 0.7725], ["Al", 0.786, 0.3298, 0.8779], ["Al", 0.5248, 0.8125, 0.7773], ["O", 0.8196, 0.1331, 0.6567], ["O", 0.9442, 0.4884, 0.8556], ["Al", 0.7298, 0.794, 0.7317], ["Al", 0.9315, 0.3646, 0.7291], ["Al", 0.1572, 0.6659, 0.9498], ["O", 0.6417, 0.6906, 0.7001], ["O", 0.5462, 0.1784, 0.7102], ["O", 0.4868, 0.0406, 0.9585], ["O", 0.6925, 0.5181, 0.9175], ["Al", 0.988, 0.2895, 0.673], ["Al", 0.2226, 0.0035, 0.8816], ["Al", 0.9816, 0.2005, 0.8885], ["Al", 0.8432, 0.1869, 0.7836], ["O", 0.0599, 0.4759, 0.6598], ["O", 0.7308, 0.2274, 0.759], ["Al", 0.7267, 0.5106, 0.7342], ["O", 0.1202, 0.9186, 0.8511], ["O", 0.3591, 0.1999, 0.7619], ["Al", 0.1679, 0.1526, 0.939], ["Al", 0.3416, 0.5126, 0.9483], ["O", 0.3489, 0.6537, 0.6566], ["Al", 0.4895, 0.2799, 0.6852], ["O", 0.5322, 0.5355, 0.6562], ["O", 0.8239, 0.9534, 0.7538], ["O", 0.1622, 0.006, 0.9184], ["O", 0.9042, 0.3596, 0.7987], ["O", 0.1141, 0.1042, 0.7458], ["Al", 0.8188, 0.4946, 0.9392], ["Al", 0.6923, 0.5988, 0.6767], ["Al", 0.4922, 0.6575, 0.6769], ["O", 0.8693, 0.481, 0.7418], ["Al", 0.8375, 0.0066, 0.9474], ["O", 0.6403, 0.416, 0.7666], ["O", 0.5574, 0.7133, 0.7503], ["O", 0.8876, 0.4465, 0.9081], ["Al", 0.6941, 0.8848, 0.8927], ["O", 0.2247, 0.3399, 0.9606], ["O", 0.3181, 0.1648, 0.8614], ["O", 0.6306, 0.2877, 0.6586], ["O", 0.8806, 0.5702, 0.7976], ["O", 0.4482, 0.8383, 0.8129], ["O", 0.253, 0.6525, 0.8647], ["Al", 0.2169, 0.584, 0.686], ["Al", 0.4388, 0.4693, 0.8428], ["Al", 0.1789, 0.1888, 0.8437], ["O", 0.2678, 0.9202, 0.7976], ["O", 0.6487, 0.1687, 0.9067], ["O", 0.7776, 0.12, 0.9614], ["O", 0.287, 0.6278, 0.9637], ["O", 0.2057, 0.8369, 0.9616], ["O", 0.3371, 0.6958, 0.7654], ["Al", 0.7896, 0.3989, 0.777], ["O", 0.9235, 0.099, 0.8035], ["Al", 0.5258, 0.0271, 0.8104], ["O", 0.0947, 0.7323, 0.7573], ["Al", 0.9598, 0.0919, 0.7292], ["Al", 0.0863, 0.6777, 0.72], ["Al", 0.188, 0.1926, 0.6751], ["Al", 0.5154, 0.025, 0.8871], ["Al", 0.3062, 0.9114, 0.6802], ["O", 0.4438, 0.4354, 0.8819], ["O", 0.2488, 0.3705, 0.8483], ["O", 0.3026, 0.1389, 0.9603], ["Al", 0.6029, 0.0915, 0.7366], ["Al", 0.3029, 0.996, 0.9398], ["O", 0.9735, 0.7209, 0.7027], ["O", 0.0504, 0.0065, 0.6592], ["O", 0.8085, 0.6354, 0.9612], ["O", 0.6423, 0.4539, 0.7003], ["Al", 0.8324, 0.0847, 0.8387], ["O", 0.8414, 0.0372, 0.9097], ["O", 0.8353, 0.2028, 0.8673], ["O", 0.2451, 0.9858, 0.7062], ["O", 0.7077, 0.3335, 0.9603], ["Al", 0.0604, 0.532, 0.8861], ["O", 0.1628, 0.6318, 0.8104]]}, "structure_after_r2scan": {"lattice_angstrom": [[9.567, 5.524, 0.0], [-9.567, 5.524, 0.0], [0.0, 0.0, 45.474]], "sites_fractional": [["Ga", 0.0085, 0.4952, 0.6205], ["Ga", 0.166, 0.8319, 0.6148], ["Ga", 0.0086, 0.0004, 0.618], ["Ga", 0.1658, 0.3288, 0.6141], ["Ga", 0.3335, 0.6629, 0.6169], ["Ga", 0.3364, 0.1684, 0.6162], ["Ga", 0.5002, 0.4987, 0.6159], ["Ga", 0.6616, 0.8291, 0.617], ["Ga", 0.49, 0.9923, 0.6201], ["Ga", 0.6626, 0.3244, 0.6185], ["Ga", 0.8334, 0.6673, 0.6147], ["Ga", 0.8284, 0.1552, 0.6149], ["N", 0.1662, 0.6625, 0.6034], ["N", 0.3329, 0.9998, 0.6025], ["N", 0.1683, 0.1632, 0.6013], ["N", 0.3333, 0.4969, 0.6022], ["N", 0.4969, 0.8322, 0.6029], ["N", 0.5049, 0.3351, 0.6024], ["N", 0.6656, 0.666, 0.6018], ["N", 0.8354, 0.9917, 0.6035], ["N", 0.6611, 0.1574, 0.6038], ["N", 0.836, 0.4951, 0.6062], ["N", 1.0, 0.8321, 0.6017], ["N", 0.9945, 0.3267, 0.6025], ["Ga", 0.1664, 0.6654, 0.5603], ["Ga", 0.3343, 0.0006, 0.56], ["Ga", 0.1668, 0.1655, 0.5594], ["Ga", 0.3338, 0.5, 0.5596], ["Ga", 0.4995, 0.8341, 0.5603], ["Ga", 0.5008, 0.3338, 0.5599], ["Ga", 0.6664, 0.667, 0.5595], ["Ga", 0.8341, 0.9982, 0.5603], ["Ga", 0.6648, 0.1649, 0.5606], ["Ga", 0.8341, 0.4984, 0.5613], ["Ga", 0.0003, 0.8341, 0.5595], ["Ga", 0.999, 0.3331, 0.5599], ["N", 0.0, 0.5, 0.5458], ["N", 0.1667, 0.8333, 0.5458], ["N", 0.0, 0.0, 0.5458], ["N", 0.1667, 0.3333, 0.5458], ["N", 0.3333, 0.6667, 0.5458], ["N", 0.3333, 0.1667, 0.5458], ["N", 0.5, 0.5, 0.5458], ["N", 0.6667, 0.8333, 0.5458], ["N", 0.5, 0.0, 0.5458], ["N", 0.6667, 0.3333, 0.5458], ["N", 0.8333, 0.6667, 0.5458], ["N", 0.8333, 0.1667, 0.5458], ["Ga", 0.0, 0.5, 0.5028], ["Ga", 0.1667, 0.8333, 0.5028], ["Ga", 0.0, 0.0, 0.5028], ["Ga", 0.1667, 0.3333, 0.5028], ["Ga", 0.3333, 0.6667, 0.5028], ["Ga", 0.3333, 0.1667, 0.5028], ["Ga", 0.5, 0.5, 0.5028], ["Ga", 0.6667, 0.8333, 0.5028], ["Ga", 0.5, 0.0, 0.5028], ["Ga", 0.6667, 0.3333, 0.5028], ["Ga", 0.8333, 0.6667, 0.5028], ["Ga", 0.8333, 0.1667, 0.5028], ["N", 0.1667, 0.6667, 0.4887], ["N", 0.3333, 1.0, 0.4887], ["N", 0.1667, 0.1667, 0.4887], ["N", 0.3333, 0.5, 0.4887], ["N", 0.5, 0.8333, 0.4887], ["N", 0.5, 0.3333, 0.4887], ["N", 0.6667, 0.6667, 0.4887], ["N", 0.8333, 1.0, 0.4887], ["N", 0.6667, 0.1667, 0.4887], ["N", 0.8333, 0.5, 0.4887], ["N", 0.0, 0.8333, 0.4887], ["N", 1.0, 0.3333, 0.4887], ["Ga", 0.1667, 0.6667, 0.4457], ["Ga", 0.3333, 1.0, 0.4457], ["Ga", 0.1667, 0.1667, 0.4457], ["Ga", 0.3333, 0.5, 0.4457], ["Ga", 0.5, 0.8333, 0.4457], ["Ga", 0.5, 0.3333, 0.4457], ["Ga", 0.6667, 0.6667, 0.4457], ["Ga", 0.8333, 1.0, 0.4457], ["Ga", 0.6667, 0.1667, 0.4457], ["Ga", 0.8333, 0.5, 0.4457], ["Ga", 0.0, 0.8333, 0.4457], ["Ga", 1.0, 0.3333, 0.4457], ["N", 0.0, 0.5, 0.4316], ["N", 0.1667, 0.8333, 0.4316], ["N", 0.0, 0.0, 0.4316], ["N", 0.1667, 0.3333, 0.4316], ["N", 0.3333, 0.6667, 0.4316], ["N", 0.3333, 0.1667, 0.4316], ["N", 0.5, 0.5, 0.4316], ["N", 0.6667, 0.8333, 0.4316], ["N", 0.5, 0.0, 0.4316], ["N", 0.6667, 0.3333, 0.4316], ["N", 0.8333, 0.6667, 0.4316], ["N", 0.8333, 0.1667, 0.4316], ["Ga", 0.0, 0.5, 0.3885], ["Ga", 0.1667, 0.8333, 0.3885], ["Ga", 0.0, 0.0, 0.3885], ["Ga", 0.1667, 0.3333, 0.3885], ["Ga", 0.3333, 0.6667, 0.3885], ["Ga", 0.3333, 0.1667, 0.3885], ["Ga", 0.5, 0.5, 0.3885], ["Ga", 0.6667, 0.8333, 0.3885], ["Ga", 0.5, 0.0, 0.3885], ["Ga", 0.6667, 0.3333, 0.3885], ["Ga", 0.8333, 0.6667, 0.3885], ["Ga", 0.8333, 0.1667, 0.3885], ["N", 0.1667, 0.6667, 0.3745], ["N", 0.3333, 1.0, 0.3745], ["N", 0.1667, 0.1667, 0.3745], ["N", 0.3333, 0.5, 0.3745], ["N", 0.5, 0.8333, 0.3745], ["N", 0.5, 0.3333, 0.3745], ["N", 0.6667, 0.6667, 0.3745], ["N", 0.8333, 1.0, 0.3745], ["N", 0.6667, 0.1667, 0.3745], ["N", 0.8333, 0.5, 0.3745], ["N", 0.0, 0.8333, 0.3745], ["N", 1.0, 0.3333, 0.3745], ["H", 0.3333, 1.0, 0.352], ["H", 0.1667, 0.1667, 0.352], ["H", 0.3333, 0.5, 0.352], ["H", 0.5, 0.8333, 0.352], ["H", 0.6667, 0.6667, 0.352], ["H", 0.6667, 0.1667, 0.352], ["H", 0.8333, 0.5, 0.352], ["H", 0.0, 0.8333, 0.352], ["H", 1.0, 0.3333, 0.352], ["Ga", 0.9959, 0.504, 0.0008], ["Ga", 0.1703, 0.8399, 0.0015], ["Ga", 0.0029, 0.0094, 0.0005], ["Ga", 0.1719, 0.3353, 0.9993], ["Ga", 0.3312, 0.6684, 0.003], ["Ga", 0.3332, 0.17, 0.9999], ["Ga", 0.5045, 0.5089, 0.0002], ["Ga", 0.6718, 0.8349, 0.0], ["Ga", 0.4967, 0.0056, 0.9986], ["Ga", 0.6705, 0.3384, 0.0001], ["Ga", 0.8339, 0.6686, 0.0002], ["Ga", 0.8284, 0.1671, 0.001], ["N", 0.1646, 0.67, 0.0154], ["N", 0.3347, 0.0053, 0.0151], ["N", 0.1692, 0.1709, 0.0151], ["N", 0.3355, 0.5031, 0.0151], ["N", 0.5025, 0.8388, 0.0122], ["N", 0.5019, 0.3385, 0.0123], ["N", 0.6694, 0.6703, 0.0153], ["N", 0.8346, 0.0044, 0.015], ["N", 0.6637, 0.169, 0.0146], ["N", 0.8322, 0.5026, 0.0156], ["N", 0.0013, 0.8392, 0.0128], ["N", 0.0011, 0.3359, 0.012], ["Ga", 0.1659, 0.6669, 0.0578], ["Ga", 0.334, 0.001, 0.0574], ["Ga", 0.1672, 0.1672, 0.0573], ["Ga", 0.3337, 0.4996, 0.0575], ["Ga", 0.5013, 0.8351, 0.0565], ["Ga", 0.5004, 0.334, 0.0564], ["Ga", 0.667, 0.667, 0.0574], ["Ga", 0.8336, 0.0004, 0.0574], ["Ga", 0.6659, 0.1668, 0.0571], ["Ga", 0.8329, 0.5002, 0.0576], ["Ga", 0.9999, 0.8341, 0.0567], ["Ga", 0.0006, 0.3336, 0.0564], ["N", 0.0, 0.5, 0.0712], ["N", 0.1667, 0.8333, 0.0712], ["N", 0.0, 0.0, 0.0712], ["N", 0.1667, 0.3333, 0.0712], ["N", 0.3333, 0.6667, 0.0712], ["N", 0.3333, 0.1667, 0.0712], ["N", 0.5, 0.5, 0.0712], ["N", 0.6667, 0.8333, 0.0712], ["N", 0.5, 0.0, 0.0712], ["N", 0.6667, 0.3333, 0.0712], ["N", 0.8333, 0.6667, 0.0712], ["N", 0.8333, 0.1667, 0.0712], ["Ga", 0.0, 0.5, 0.1142], ["Ga", 0.1667, 0.8333, 0.1142], ["Ga", 0.0, 0.0, 0.1142], ["Ga", 0.1667, 0.3333, 0.1142], ["Ga", 0.3333, 0.6667, 0.1142], ["Ga", 0.3333, 0.1667, 0.1142], ["Ga", 0.5, 0.5, 0.1142], ["Ga", 0.6667, 0.8333, 0.1142], ["Ga", 0.5, 0.0, 0.1142], ["Ga", 0.6667, 0.3333, 0.1142], ["Ga", 0.8333, 0.6667, 0.1142], ["Ga", 0.8333, 0.1667, 0.1142], ["N", 0.1667, 0.6667, 0.1283], ["N", 0.3333, 1.0, 0.1283], ["N", 0.1667, 0.1667, 0.1283], ["N", 0.3333, 0.5, 0.1283], ["N", 0.5, 0.8333, 0.1283], ["N", 0.5, 0.3333, 0.1283], ["N", 0.6667, 0.6667, 0.1283], ["N", 0.8333, 1.0, 0.1283], ["N", 0.6667, 0.1667, 0.1283], ["N", 0.8333, 0.5, 0.1283], ["N", 0.0, 0.8333, 0.1283], ["N", 1.0, 0.3333, 0.1283], ["Ga", 0.1667, 0.6667, 0.1713], ["Ga", 0.3333, 1.0, 0.1713], ["Ga", 0.1667, 0.1667, 0.1713], ["Ga", 0.3333, 0.5, 0.1713], ["Ga", 0.5, 0.8333, 0.1713], ["Ga", 0.5, 0.3333, 0.1713], ["Ga", 0.6667, 0.6667, 0.1713], ["Ga", 0.8333, 1.0, 0.1713], ["Ga", 0.6667, 0.1667, 0.1713], ["Ga", 0.8333, 0.5, 0.1713], ["Ga", 0.0, 0.8333, 0.1713], ["Ga", 1.0, 0.3333, 0.1713], ["N", 0.0, 0.5, 0.1854], ["N", 0.1667, 0.8333, 0.1854], ["N", 0.0, 0.0, 0.1854], ["N", 0.1667, 0.3333, 0.1854], ["N", 0.3333, 0.6667, 0.1854], ["N", 0.3333, 0.1667, 0.1854], ["N", 0.5, 0.5, 0.1854], ["N", 0.6667, 0.8333, 0.1854], ["N", 0.5, 0.0, 0.1854], ["N", 0.6667, 0.3333, 0.1854], ["N", 0.8333, 0.6667, 0.1854], ["N", 0.8333, 0.1667, 0.1854], ["Ga", 0.0, 0.5, 0.2285], ["Ga", 0.1667, 0.8333, 0.2285], ["Ga", 0.0, 0.0, 0.2285], ["Ga", 0.1667, 0.3333, 0.2285], ["Ga", 0.3333, 0.6667, 0.2285], ["Ga", 0.3333, 0.1667, 0.2285], ["Ga", 0.5, 0.5, 0.2285], ["Ga", 0.6667, 0.8333, 0.2285], ["Ga", 0.5, 0.0, 0.2285], ["Ga", 0.6667, 0.3333, 0.2285], ["Ga", 0.8333, 0.6667, 0.2285], ["Ga", 0.8333, 0.1667, 0.2285], ["N", 0.1667, 0.6667, 0.2425], ["N", 0.3333, 1.0, 0.2425], ["N", 0.1667, 0.1667, 0.2425], ["N", 0.3333, 0.5, 0.2425], ["N", 0.5, 0.8333, 0.2425], ["N", 0.5, 0.3333, 0.2425], ["N", 0.6667, 0.6667, 0.2425], ["N", 0.8333, 1.0, 0.2425], ["N", 0.6667, 0.1667, 0.2425], ["N", 0.8333, 0.5, 0.2425], ["N", 0.0, 0.8333, 0.2425], ["N", 1.0, 0.3333, 0.2425], ["H", 0.3333, 1.0, 0.265], ["H", 0.1667, 0.1667, 0.265], ["H", 0.3333, 0.5, 0.265], ["H", 0.5, 0.8333, 0.265], ["H", 0.6667, 0.6667, 0.265], ["H", 0.6667, 0.1667, 0.265], ["H", 0.8333, 0.5, 0.265], ["H", 0.0, 0.8333, 0.265], ["H", 1.0, 0.3333, 0.265], ["Al", 0.6654, 0.1726, 0.682], ["O", 0.1398, 0.2951, 0.6531], ["O", 0.6742, 0.739, 0.9075], ["O", 0.082, 0.5003, 0.7172], ["O", 0.4457, 0.6266, 0.8312], ["O", 0.3425, 0.5596, 0.9112], ["O", 0.1544, 0.2334, 0.9064], ["O", 0.7237, 0.8388, 0.9611], ["Al", 0.4904, 0.2982, 0.7856], ["O", 0.7099, 0.0929, 0.8125], ["Al", 0.6333, 0.7417, 0.8345], ["Al", 0.9311, 0.7102, 0.7728], ["O", 0.5344, 0.9742, 0.7662], ["Al", 0.6235, 0.4975, 0.8813], ["O", 0.0426, 0.197, 0.6983], ["Al", 0.3433, 0.7102, 0.8967], ["Al", 0.4896, 0.2257, 0.843], ["O", 0.6799, 0.8133, 0.7997], ["O", 0.3265, 0.2555, 0.7041], ["O", 0.6448, 0.6028, 0.8499], ["O", 0.6302, 0.8291, 0.6574], ["O", 0.3516, 0.9766, 0.9025], ["Al", 0.2668, 0.1153, 0.7291], ["Al", 0.3187, 0.6794, 0.829], ["O", 0.9708, 0.8598, 0.7944], ["Al", 0.1409, 0.9518, 0.8131], ["O", 0.4986, 0.0638, 0.8508], ["Al", 0.7441, 0.969, 0.6804], ["O", 0.6397, 0.3509, 0.8657], ["O", 0.0044, 0.1206, 0.8569], ["Al", 0.2592, 0.4003, 0.8877], ["O", 0.4627, 0.3568, 0.8198], ["Al", 0.0046, 0.8302, 0.6735], ["O", 0.5104, 0.5576, 0.9602], ["O", 0.5337, 0.1909, 0.8056], ["O", 0.3434, 0.2035, 0.6554], ["Al", 0.6562, 0.1685, 0.9444], ["O", 0.2324, 0.74, 0.6995], ["O", 0.2943, 0.412, 0.7655], ["O", 0.1514, 0.8323, 0.6548], ["Al", 0.2284, 0.7595, 0.7803], ["O", 0.7216, 0.9047, 0.8544], ["O", 0.9902, 0.5451, 0.9613], ["O", 0.3533, 0.5704, 0.7061], ["O", 0.4592, 0.988, 0.6605], ["O", 0.1818, 0.1345, 0.8071], ["O", 0.5157, 0.8657, 0.895], ["O", 0.174, 0.6732, 0.9119], ["O", 0.9514, 0.2287, 0.7497], ["O", 0.8437, 0.2895, 0.6955], ["Al", 0.3667, 0.5714, 0.7456], ["Al", 0.8559, 0.9278, 0.7895], ["O", 0.8478, 0.9329, 0.7035], ["O", 0.6555, 0.0263, 0.7048], ["O", 0.0859, 0.3912, 0.89], ["Al", 0.6785, 0.657, 0.9392], ["O", 0.8369, 0.7044, 0.6548], ["O", 0.0062, 0.0622, 0.9608], ["Al", 0.9814, 0.5168, 0.8181], ["O", 0.7942, 0.6831, 0.7478], ["Al", 0.2149, 0.2328, 0.7724], ["Al", 0.7868, 0.3324, 0.8773], ["Al", 0.5211, 0.8114, 0.7774], ["O", 0.8174, 0.1289, 0.6564], ["O", 0.9419, 0.4872, 0.8552], ["Al", 0.7244, 0.7901, 0.7321], ["Al", 0.9203, 0.3537, 0.7298], ["Al", 0.1569, 0.6678, 0.9492], ["O", 0.6368, 0.6876, 0.7003], ["O", 0.5428, 0.1746, 0.71], ["O", 0.4871, 0.0429, 0.9584], ["O", 0.6902, 0.5193, 0.9171], ["Al", 0.9847, 0.2854, 0.6735], ["Al", 0.2218, 0.0031, 0.8811], ["Al", 0.9807, 0.2022, 0.8881], ["Al", 0.8431, 0.1858, 0.7835], ["O", 0.0549, 0.4703, 0.6593], ["O", 0.7359, 0.2301, 0.7572], ["Al", 0.7229, 0.5085, 0.7337], ["O", 0.1191, 0.9155, 0.851], ["O", 0.356, 0.199, 0.7618], ["Al", 0.1671, 0.1531, 0.9385], ["Al", 0.341, 0.5144, 0.9476], ["O", 0.3438, 0.6487, 0.6568], ["Al", 0.4852, 0.2754, 0.6852], ["O", 0.5302, 0.5352, 0.6561], ["O", 0.8196, 0.9498, 0.7538], ["O", 0.1628, 0.008, 0.9179], ["O", 0.9039, 0.3594, 0.7979], ["O", 0.1107, 0.0991, 0.7458], ["Al", 0.8174, 0.4965, 0.9386], ["Al", 0.6895, 0.5981, 0.6769], ["Al", 0.4875, 0.6544, 0.6774], ["O", 0.8676, 0.4814, 0.7409], ["Al", 0.8367, 0.0079, 0.9469], ["O", 0.6373, 0.4114, 0.7658], ["O", 0.5523, 0.7121, 0.7502], ["O", 0.8868, 0.4491, 0.9078], ["Al", 0.6938, 0.8865, 0.8922], ["O", 0.2242, 0.3421, 0.9602], ["O", 0.3167, 0.1642, 0.861], ["O", 0.6244, 0.2795, 0.6582], ["O", 0.877, 0.5678, 0.7972], ["O", 0.4468, 0.8391, 0.813], ["O", 0.2502, 0.6513, 0.8642], ["Al", 0.2107, 0.577, 0.6864], ["Al", 0.4373, 0.4695, 0.8424], ["Al", 0.1777, 0.189, 0.8433], ["O", 0.26, 0.9158, 0.7964], ["O", 0.6474, 0.1694, 0.9065], ["O", 0.7785, 0.1228, 0.961], ["O", 0.2871, 0.63, 0.9632], ["O", 0.2059, 0.8386, 0.9612], ["O", 0.3331, 0.6949, 0.7654], ["Al", 0.7882, 0.3985, 0.7766], ["O", 0.9221, 0.0971, 0.8034], ["Al", 0.5268, 0.0276, 0.8105], ["O", 0.0868, 0.7267, 0.7566], ["Al", 0.9565, 0.0864, 0.7294], ["Al", 0.0674, 0.6593, 0.72], ["Al", 0.184, 0.1882, 0.6753], ["Al", 0.515, 0.0265, 0.8868], ["Al", 0.2952, 0.9005, 0.6806], ["O", 0.4416, 0.4347, 0.8817], ["O", 0.2473, 0.3704, 0.8479], ["O", 0.3011, 0.1394, 0.9602], ["Al", 0.6015, 0.0901, 0.7366], ["Al", 0.3024, 0.9979, 0.9394], ["O", 0.9615, 0.7107, 0.702], ["O", 0.0483, 0.0036, 0.6588], ["O", 0.8073, 0.6368, 0.9608], ["O", 0.6391, 0.4508, 0.6998], ["Al", 0.8321, 0.0855, 0.8385], ["O", 0.8411, 0.038, 0.9093], ["O", 0.8343, 0.2038, 0.867], ["O", 0.2377, 0.9815, 0.7056], ["O", 0.7072, 0.3355, 0.9599], ["Al", 0.0598, 0.5336, 0.8855], ["O", 0.1596, 0.63, 0.8099]]}, "definitions": "The barrier for holes is the channel's valence edge less the insulator's, and that for electrons is the insulator's conduction edge less the channel's. By our own rule, the glass's valence edge passes over one filled level for every 20 anions, which in oxides usually puts it 0.2 to 0.7 eV under the highest, and with nitrogen can put it further. Its conduction edge passes over up to as many empty levels that are spread over fewer than ten atoms.", "notes_on_the_results": {"known_limit": "Against 12 measured cases on GaN and SiC, ten of this method's conduction edges were within about 0.8 eV, as often high as low. MgO's was about 3 eV too low, and that of an oxide of Al and Ti 1.5 eV too high. So a change in the barrier for electrons between insulators was no better than predicting none. "}, "run_times": ["r²SCAN and HSE06 on the channel's crystal (4 atoms): 11 s on 16 vCPUs (Intel Xeon).", "melt, quench and vibrations of the glass with PET-MAD, 6 runs (125 atoms): 1,840 to 2,189 s each on 4 vCPUs (Intel Xeon).", "r²SCAN relaxation of the glass in the DFT code, 6 runs (125 atoms): 111 to 282 s each on 16 vCPUs (AMD EPYC, Intel Xeon).", "levels of the glass in the DFT code, once with HSE06 and twice with dielectric-dependent PBE0, 6 runs (125 atoms): 141 to 354 s each on 16 vCPUs (AMD EPYC, Intel Xeon).", "melt and quench of the insulator on the channel with PET-MAD, 10 runs (307 atoms): 891 to 2,521 s each on 16 vCPUs (AMD EPYC, Intel Xeon).", "r²SCAN relaxation of the stack in the DFT code, 10 runs (397 atoms): 236 to 641 s each on 16 vCPUs (AMD EPYC, Intel Xeon)."]}